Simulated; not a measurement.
{"formula": "ZrCoCuSi2", "space_group": "I-4m2", "property": "Bader charges", "method": {"name": "r²SCAN, with Bader's analysis of the density", "program": "our DFT code", "known_error": "In our tests on over 100 crystals, our DFT code's and VASP's mean charges of an element differed by 0.01 e in the median, and by about 0.3 e at most, in perchlorates, where our DFT code's match a calculation with all the electrons."}, "notes": ["A Bader charge is not an oxidation state: in a salt it's usually smaller, and in an alloy it also counts how the atoms share the space.", "Our own script averages the atoms' charges, and gives any maximum of the density on a bond between two like atoms of a non-metal or metalloid to those atoms.", "Electrons between the atoms, as in an electride, count as an atom's unless the density has a maximum there.", "The remaining notes are on the crystal's structure and ground state.", "r²SCAN puts the magnetic metals Cr, Fe and Co too low in energy beside many of their compounds, so one that has been made can seem unstable, most of all where that element is among its competing phases.", "r²SCAN can give a metal moments that are too large, or that the real one lacks, and can choose the wrong order."], "values": {"mean_charges_e": {"Zr": 1.61, "Co": -0.43, "Cu": -0.35, "Si": -0.41}, "mean_basin_volumes_Å3": {"Zr": 13.9, "Co": 12.9, "Cu": 12.4, "Si": 14.9}}, "structure": {"cell": {"a": 3.716, "c": 10.011}, "sites": [["Zr", "2a", 0, 0, 0], ["Co", "2c", 0, 0.5, 0.25], ["Cu", "2d", 0, 0.5, 0.75], ["Si", "4e", 0, 0, 0.3842]], "relaxed_in": "r²SCAN", "starting_structure": "a calculated one from the Alexandria database"}, "ground_state": {"method": "r²SCAN", "program": "our DFT code", "energy_above_hull_meV_per_atom": 21, "magnetic_order": "antiferromagnetic"}, "run_times": {"this_property": ["Our DFT code, r²SCAN single point with Bader charges (10 atoms, 845 k-points, spin-polarised): 52 s on 16 vCPUs (AMD EPYC)."]}}